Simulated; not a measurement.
{"formula": "C6H8N6", "space_group": "C2/c", "property": "effective masses", "method": {"name": "r²SCAN+rVV10 without spin–orbit coupling or phonons, as the bare bands' conductivity masses, averaged over each edge's carriers at 300 K", "program": "The DFT code and BoltzTraP2 26.3.1"}, "notes": ["A carrier's mass is the harmonic mean over directions.", "The distance to the next band is the least at one k-point, among the states within 0.1 eV of the edge.", "Coordinates of k are in the reciprocal axes of the conventional cell.", "The remaining notes are on the crystal's structure and ground state.", "In a crystal of molecules, the gap in r²SCAN+rVV10 was typically 35 to 45% narrower than by G₀W₀ in our tests."], "structure": {"cell": {"a": 14.903, "b": 6.801, "c": 6.8, "beta": 92.28}, "sites": [["C", "8f", 0.0453, 0.0212, 0.0356], ["C", "8f", 0.1054, 0.3298, 0.5781], ["C", "8f", 0.1638, 0.1634, 0.1357], ["H", "8f", 0.0544, 0.3758, 0.4695], ["H", "8f", 0.0889, 0.3853, 0.7228], ["H", "8f", 0.1715, 0.3822, 0.5395], ["H", "8f", 0.2115, 0.2766, 0.1801], ["N", "8f", 0.0794, 0.2005, 0.0672], ["N", "8f", 0.1084, 0.1163, 0.5828], ["N", "8f", 0.1844, 0.0258, 0.6479]], "relaxed_in": "r²SCAN+rVV10", "starting_structure": "a measured one from the Crystallography Open Database"}, "values": {"electron_mass_mₑ": 4.3, "electron_masses_by_direction_mₑ": {"along b": 2.6, "normal to the bc plane": 3.6, "along c": 22}, "electron_density_of_states_mass_mₑ": 6.2, "effective_density_of_conduction_states_at_300_K_per_cm3": 3.8e+20, "conduction_bottom_at": "zone-boundary point k = (0.5, 0.5, −0.5)", "distance_to_the_next_conduction_band_eV": 0.0, "hole_mass_mₑ": 3.1, "hole_masses_by_direction_mₑ": {"normal to the bc plane": 1.4, "along b": 6.5, "along c": 10}, "hole_density_of_states_mass_mₑ": 6.0, "effective_density_of_valence_states_at_300_K_per_cm3": 3.6e+20, "valence_top_at": "zone-boundary point k = (1, 0, −0.5)", "distance_to_the_next_valence_band_eV": 0.0}, "ground_state": {"method": "r²SCAN+rVV10", "program": "dft", "energy_above_hull_meV_per_atom": 211, "magnetic_order": "none"}, "notes_on_the_results": {"notes": ["Two bands meet at the valence top, to within 5 meV.", "The remaining notes are on the crystal's structure and ground state.", "Its volume ends 5% smaller than in the measured structure from which it began. The calculation leaves out thermal and zero-point expansion."], "on_the_method": {"known_error": "We have no test on crystals of molecules or on bands as narrow as its electrons' and holes', whose masses depend strongly on the functional, and whose real carriers often hop as small polarons."}}, "run_times": {"this_property": ["r²SCAN+rVV10 single point with band energies, 6 runs (40 atoms, 36 k-points): from 6 s (bands at 46 k-points) to 21 s (bands at 320 k-points) on 16 vCPUs (AMD EPYC), summing to 93 s.", "BoltzTraP2, band interpolation and Boltzmann transport (40 atoms, 4 bands, 563 irreducible k-points): 24 s on 4 vCPUs (AMD EPYC).", "Together these used 26 vCPU-minutes."]}}